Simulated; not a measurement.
{"title": "Selective deposition: SiH₃(NiPr₂) [(diisopropylamino)silane] on a layer of the inhibitor aniline on bare W(110)", "layer": {"each_molecule_binds_by": "aniline → C₆H₆N* + ½ H₂", "molecules_in_the_full_cell": 4, "molecules_per_nm2": 2.7, "note": "The layer is taken as given here, whether or not it would form and last at a process's temperature."}, "notation": "A star marks what is bound to the surface, and an inhibitor's group is written as its formula in square brackets.", "series": [{"series": "Selective deposition: SiH₃(NiPr₂) [(diisopropylamino)silane] on a layer of aniline on each surface", "what_changes": "the surface"}, {"series": "Selective deposition: each precursor on a layer of aniline on bare W(110)", "what_changes": "the precursor"}, {"series": "Selective deposition: SiH₃(NiPr₂) [(diisopropylamino)silane] on a layer of each inhibitor on bare W(110)", "what_changes": "the inhibitor"}], "method": {"slab": "The slab was cut from the bulk crystal, with 4 atomic layers. The lowest 2 are held at the bulk's places. Its pattern was then repeated in a wider cell. Learned potentials proposed the layer's packing. For this record DFT relaxed all but the 42 held atoms of the slab's 136 (W₈₄C₂₄H₂₄N₄), in a periodic cell of 12.94 by 12.94 Å at 118° (1.48 nm²) that is 27.5 Å high. Those atoms and that height are the full layer's.", "dft": "Plane-wave PAW DFT, with a cutoff of 510 eV (around which the plane waves fade out), a 2×2 mesh of k-points shifted from Γ by 0.5 and 0.5 of a step, Gaussian smearing of 0.2 eV and a dipole correction. Each gas is one molecule in a box, at the same cutoff. Structures were converged on r²SCAN+rVV10's own forces, to 0.05 eV/Å, or at worst 0.1, unless a doubt says otherwise, by our optimiser, in which a learned potential only chooses the next point. Each energy is then a single point with a search for lower electronic states, magnetic ones included. The values in optB88-vdW and rev-vdW-DF2 are such single points on r²SCAN+rVV10's structures, and not those methods' own minima or saddles.", "search": "The structures were proposed by the potential PET-MAD (PET-MAD-S 1.6, learned from r²SCAN without spin), with D3(BJ) added. For binding, the whole precursor was dropped on the layer from up to 32 starts, and the lowest were briefly annealed with the layer. A reaction's own start counts as bound too, unless the potential's way in to it has a hump that would hinder it. A lower start behind such a hump is noted, or listed as a reaction if it binds by over 1.8 eV. Each search's energies count from the lowest, in DFT, of a few forms of the layer alone, among them any lower one that it had itself made. These reactions were searched, unless a note says otherwise: the sort that is fastest on the clean face and up to two others, at the roomiest places that the layer leaves, and the likeliest of a few sorts of attack on the inhibitor. For each, the precursor was lowered into the layer from up to 32 starts, held with its bonds half made, and annealed. The lowest structures were climbed to saddles, or scanned along those bonds. Where the top was low, the precursor was also drawn back out by stages, to look for a higher point on its way in. DFT then converged the best path's top and its products, but didn't follow the path between them. A saddle has a negative curvature in DFT along the reacting bonds, and may have soft unstable motions besides. Where none was reached, the top is a structure that springs held, without the springs' energy, which can lie above or below the true saddle. Where the way in has a top too, the values are for the one whose free energy at 500 K is estimated to be higher, and each rate takes whichever is higher by its own method and temperature. A second learned potential also annealed some of the best structures, and its structure is used where DFT found that clearly lower. A lower pose or path, or another reaction altogether, may exist.", "states": "All of these are r²SCAN+rVV10's, unless a key names another method. An atom's number is its place in the cell, and a bonded neighbour is any atom within about 1.3 times the sum of the covalent radii, which at a saddle can be a mere contact. Energies count from the surface before the step, with any arriving gas far away. The dipole is the whole cell's, and is positive where its positive end is on top. The room above a site is the mean distance to the inhibitors' nearest heavy atom from points 1.5, 3 and 4.5 Å above it, each counted up to 6 Å. Positions are those of the precursor and the atoms that hold it, with the vacuum along +z.", "rates": "Rates are by transition-state theory, from each named method's energies on r²SCAN+rVV10's structures, with a value for each temperature. The spread is the range of the methods' logarithms. rev-vdW-DF2 and optB88-vdW are close kin, so their agreement shows little. Gases are ideal, with their translation, rigid rotation, symmetry number and spin. Vibrations from the clean face are r²SCAN+rVV10's harmonic ones for the same sort of state without the inhibitor, so they leave out any entropy that crowding takes. Estimated vibrations come from a rule of ours, which turns a gas's rigid motions into soft vibrations and is fitted to calculated ones, so their prefactors are only typical ones. On 919 calculated states, most of them outside that fit, it misses the free energy's thermal part by 12% on average (about 13-fold in a rate at 280 °C), and by far more with bulky ligands, so it's shifted to match a like calculated state where there is one. Every site is taken to cover 0.2 nm², to match the calculated one, to ignore its neighbours and to trap each molecule that strikes it while it's empty. Desorption follows from that by detailed balance. “At once” marks a constant over kT/h, about 10¹³ s⁻¹, where this theory fails and no spread is given. A reaction's rate is how fast an unreacted site is converted for good, if that were its only reaction. A product can fall back until its by-product leaves, or until a further step uses it up, which is assumed to take a second. Only the time that a site spends unreacted is counted, so a rate can exceed that step's. A reaction with no barrier, whose product lies below the bound molecule, is taken straight from the gas, with no wait as that molecule, so its rate is an upper limit. An H atom that splits off an arriving molecule on a metal is assumed not to return. The rate includes the wait for a molecule, so it can't exceed the collisions, and methods that all reach that limit may still differ on the barrier. Tunnelling, other conformers and a weakly bound molecule's free gliding are left out, so the spread isn't the whole error. These are single steps on an ideal face, and not rates of growth."}, "known_errors": ["This method's transition states missed our check against measurements: r²SCAN+rVV10 put 18 of 19, mostly of small molecules on silicon and metals, lower against the gas than experiments do, and was off by 0.38 eV on average (76% of their mean size, or 3.7 decades in a rate at 250 °C), and rev-vdW-DF2 by 0.30 eV (59%). A second check judged r²SCAN+rVV10's mean errors by pass marks that we fixed beforehand. Its measurements are mostly of small molecules, and its desorptions mostly of weakly bound ones, near 200 K. The 55 free-energy barriers to desorption from metals were 22% off, mostly too high, which passes, but is no better than guessing one value for all (rev-vdW-DF2 was 30% off, mostly too low, and misses). Without Au and Ag r²SCAN+rVV10's error is 32%, which would miss. The 31 on bare oxides and graphite were 18% off, which passes (rev-vdW-DF2 was 29% off, and misses). The 20 prefactors of desorption were 1.5 decades off, mostly too high, which only just passes, but is no better than guessing one value for all. The 16 free-energy barriers to a first reaction on metals were 26% off, mostly too low, which misses (rev-vdW-DF2 was 26% off, mostly too low, and misses). The 14 free-energy barriers to a layer's decomposition on metals were 51% off, mostly too high, which misses, and is no better than guessing one value for all (rev-vdW-DF2 was 50% off, and misses). The worst was four times too high, in a perfect layer that left its fragments no free site, and 3 more layers gave no value. The 10 chances that a precursor reacts at a collision were 4.2 decades off, too high in 8, which misses, and is no better than guessing one value for all (rev-vdW-DF2 was 4.0 decades off, too high in 8, and misses). About half of those references are our estimates from the dose that saturates a face, whereas the calculation is for its best site. The 12 chances that H₂ or CH₄ reacts at a collision with a metal were 1.6 decades off, too high in 12, which passes (rev-vdW-DF2 was 1.0 decades off, too high in 10, and passes). The 43 full layers' densities were 27% off, which misses. On metals the outcome was right for 42 of 43 molecules that react on heating, and 18 of 27 that leave whole, which misses. Another 5 of its slowest cases hadn't ended. No rate was checked for a precursor of Mo, Ru or Hf, on a native oxide, or for any precursor on a layer.", "The layer is one packing in a small periodic cell, on an ideal slab, and a missing molecule repeats in every cell. A real layer has a range of gaps, and boundaries and dirt, and can spread aside to make room. A co-reactant can also change it, as by hydrolysing a silane's remaining ligands. So these numbers don't say whether a real film grows. No barrier in a layer has been checked against a measurement.", "Forty cases on layers were searched again, from another seed and with twice the effort. In r²SCAN+rVV10, 76 bound states moved by 0.06 eV on average (5% of the binding), and three were lower by 0.2 to 0.9 eV. 126 reactions' tops moved by 0.15 eV (13% of their mean distance from the gas's level): 12 were lower by 0.2 to 1.3 eV, and 14 higher by 0.2 to 1.0. So the fastest rate at 250 °C moved over a hundredfold on 17 of 75 faces. Both searches share their potentials and their rules for sites, and can miss the same path.", "Outside the rates, energies are electronic ones, extrapolated to no smearing, with no zero-point, thermal or entropy terms and no spin–orbit coupling. They hold for this slab and coverage, and the slab's size wasn't varied for this case.", "These are calculated steps on ideal slabs, and no forecast of whether or where a film grows, even where the methods agree. A rule that we built on such steps called 22 of 50 published cases of selective deposition rightly (44%), where always saying “no selectivity” gets 25."], "on_the_full_layer": {"the_layer_alone": {"room_above_the_roomiest_site_Å": 2.6, "work_function_eV": 3.13, "dipole_e_Å": 1.58}, "binding": {"doubts": ["Some of these results are doubtful; see the notes after them."], "value": {"quantity": "adsorption energy of the whole precursor, which is negative where it binds", "eV": {"r²SCAN+rVV10": -1.81, "optB88-vdW": -1.53, "rev-vdW-DF2": -1.5}, "agreement": "The slab's 3 methods with dispersion agree on the sign, and span 0.31 eV, or 17% of r²SCAN+rVV10's value."}, "held_by": "bonding of its Si to the face's W, bonding of its H to the face's W and dihydrogen bonding of its H to an inhibitor's H", "shortest_distances_Å": {"its H to the face's W": 1.82, "its Si to the face's W": 2.56}, "height_of_its_Si_above_the_undisturbed_layer's_highest_heavy_atom_Å": -2.6, "bader_charge_of_the_bound_molecule_e": -0.55, "notes_on_the_results": {"doubts": ["The search moved inhibitors by up to 1.6 Å across the face, and the energies include that. No barrier to those moves was calculated, so the layer may block more than this shows."]}}, "reactions": [{"sort": "scission of its Si–H bond"}, {"sort": "scission of its Si–NiPr₂ bond"}, {"sort": "an attack at the inhibitor's own N–H"}, {"sort": "the reaction of a pose as DFT relaxed it"}], "rates": {"celsius": [150, 250, 350], "gas_pressure_Pa": 10, "log10_collisions_with_a_site_per_second": [4.3, 4.3, 4.3], "the_whole_molecule": {"vibrations": "estimated", "entropy_of_adsorption_J_per_mol_K_at_250_C_and_1_bar": -204, "desorption": {"log10_prefactor_per_second_at_250_C": 18.7, "arrhenius_activation_energy_eV_at_250_C": {"r²SCAN+rVV10": 1.77, "rev-vdW-DF2": 1.46, "optB88-vdW": 1.49}, "log10_rate_constant_per_second": {"r²SCAN+rVV10": [-2.4, 1.7, 4.4], "rev-vdW-DF2": [1.3, 4.7, 6.9], "optB88-vdW": [0.9, 4.4, 6.7], "spread": [3.7, 3.0, 2.5]}}, "log10_share_of_sites_taken_if_it_did_not_react": {"r²SCAN+rVV10": [0.0, 0.0, -0.4], "rev-vdW-DF2": [0.0, -0.5, -2.6], "optB88-vdW": [0.0, -0.3, -2.4], "spread": [0.0, 0.5, 2.2]}}}}, "on_the_layer_with_one_molecule_missing": {"the_layer_alone": {"room_above_the_roomiest_site_Å": 4.0, "work_function_eV": 3.25, "dipole_e_Å": 1.47}, "binding": {"value": {"quantity": "adsorption energy of the whole precursor, which is negative where it binds", "eV": {"r²SCAN+rVV10": -3.86, "optB88-vdW": -3.24, "rev-vdW-DF2": -3.33}, "agreement": "The slab's 3 methods with dispersion agree on the sign, and span 0.62 eV, or 16% of r²SCAN+rVV10's value."}, "held_by": "bonding of its Si to the face's W and bonding of its H to the face's W", "shortest_distances_Å": {"its Si to the face's W": 2.48}, "height_of_its_Si_above_the_undisturbed_layer's_highest_heavy_atom_Å": -0.5, "bader_charge_of_the_bound_molecule_e": -0.83}, "reactions": [{"sort": "scission of its Si–H bond", "equation": "SiH₃(NiPr₂) → SiH₂(NiPr₂)* + H*", "outcome": "DFT converged a saddle, which in the learned potential leads from the whole precursor to the products. On the way in between the inhibitors, the potential found no hump that lay above both its own top of the reaction and a level 1.1 eV under the gas.", "values": [{"quantity": "energy of the saddle, from the layer and the gas apart", "eV": {"r²SCAN+rVV10": -3.69, "optB88-vdW": -3.09, "rev-vdW-DF2": -3.19}, "agreement": "The slab's 3 methods with dispersion agree on the sign, and span 0.60 eV, or 16% of r²SCAN+rVV10's value."}, {"quantity": "barrier, from the bound precursor to the saddle", "eV": {"r²SCAN+rVV10": 0.17, "optB88-vdW": 0.15, "rev-vdW-DF2": 0.15}, "agreement": "The slab's 3 methods with dispersion span 0.02 eV, or 12% of r²SCAN+rVV10's value."}, {"quantity": "reaction energy with all the products on the surface, from the layer and the gas apart", "eV": {"r²SCAN+rVV10": -3.81, "optB88-vdW": -3.23, "rev-vdW-DF2": -3.32}, "agreement": "The slab's 3 methods with dispersion agree on the sign, and span 0.58 eV, or 15% of r²SCAN+rVV10's value."}], "states": [{"state": "the reaction's top", "energy_eV": -3.69, "lengths_Å": {"Si124–H125": 1.9, "Si124–W77": 2.6, "H125–W74": 2.35}, "height_of_its_Si_above_the_undisturbed_layer's_highest_heavy_atom_Å": -0.6, "bonded_neighbours_Å": {"W74": "C115 2.33, C114 2.54, 10 W at 2.74 to 3.20", "W77": "H126 1.84, Si124 2.60, 10 W at 2.63 to 3.23", "Si124": "H126 1.72, H127 1.73, H125 1.90, N131 1.73, W78 2.46, W82 2.56, W77 2.60", "H125": "W78 1.76, Si124 1.90"}, "bader_charges_e": {"W74": 0.33, "W77": 0.22, "Si124": 1.57, "H125": -0.41}, "work_function_eV": 3.03, "dipole_e_Å": 1.65}, {"state": "the products on the surface", "energy_eV": -3.81, "lengths_Å": {"Si124–H125": 3.08, "Si124–W77": 2.57, "H125–W74": 1.91}, "height_of_its_Si_above_the_undisturbed_layer's_highest_heavy_atom_Å": -0.5, "bonded_neighbours_Å": {"W74": "H125 1.91, C115 2.34, C114 2.57, 10 W at 2.73 to 3.23", "W77": "H126 1.83, Si124 2.57, 10 W at 2.65 to 3.24", "Si124": "H127 1.72, H126 1.73, N131 1.73, W78 2.45, W77 2.57, W82 2.59", "H125": "W78 1.88, W74 1.91, W79 2.02"}, "bader_charges_e": {"W74": 0.41, "W77": 0.23, "Si124": 1.39, "H125": -0.46}, "work_function_eV": 3.05, "dipole_e_Å": 1.64}]}, {"sort": "the reaction of a pose as DFT relaxed it", "equation": "SiH₃(NiPr₂) → its products* (Si–H parted)", "outcome": "A pose that the learned potential had reached from the gas, with springs keeping the precursor whole, reacted as DFT relaxed it. No barrier before that pose was searched for.", "values": [{"quantity": "reaction energy with all the products on the surface, from the layer and the gas apart", "eV": {"r²SCAN+rVV10": -3.89, "optB88-vdW": -3.25, "rev-vdW-DF2": -3.38}, "agreement": "The slab's 3 methods with dispersion agree on the sign, and span 0.64 eV, or 16% of r²SCAN+rVV10's value."}], "states": [{"state": "the products on the surface", "energy_eV": -3.89, "height_of_its_Si_above_the_undisturbed_layer's_highest_heavy_atom_Å": -0.6, "bonded_neighbours_Å": {"Si124": "H126 1.71, N131 1.73, W82 2.44, W78 2.46, W66 2.91, W77 2.92"}, "bader_charges_e": {"Si124": 1.0}, "work_function_eV": 2.97, "dipole_e_Å": 1.7}], "positions_Å": {"the products on the surface": "W66 12.35 8.23 12.66; W74 7.31 5.99 12.72; W77 10.03 4.35 12.69; W78 9.80 7.17 12.69; W82 12.54 5.50 12.63; W83 9.68 9.84 12.65; Si124 11.21 6.30 14.52; H125 8.95 5.78 13.69; H126 12.74 5.55 14.45; H127 9.51 8.45 13.96; C128 12.05 8.08 17.70; C129 10.84 7.75 16.83; C130 9.54 7.97 17.59; N131 10.97 6.42 16.22; C132 10.77 5.27 17.12; C133 9.40 4.63 16.94; C134 11.86 4.22 16.95; H135 12.09 7.44 18.58; H136 12.98 7.95 17.14; H137 12.01 9.12 18.05; H138 10.82 8.45 15.98; H139 9.45 7.32 18.46; H140 8.67 7.80 16.95; H141 9.49 9.01 17.95; H142 10.85 5.65 18.15; H143 9.31 4.23 15.92; H144 8.60 5.35 17.10; H145 9.26 3.80 17.64; H146 12.85 4.66 17.07; H147 11.74 3.41 17.67; H148 11.77 3.78 15.95"}}], "not_searched": ["No further reaction was searched, since in the learned potential the precursor reacts freely with the face itself."], "note_on_the_rates": "The bound precursor hardly leaves at these temperatures, so its metal is taken up however slowly it then reacts.", "rates": {"celsius": [150, 250, 350], "gas_pressure_Pa": 10, "log10_collisions_with_a_site_per_second": [4.3, 4.3, 4.3], "the_whole_molecule": {"vibrations": "estimated", "entropy_of_adsorption_J_per_mol_K_at_250_C_and_1_bar": -204, "desorption": {"log10_prefactor_per_second_at_250_C": 18.7, "arrhenius_activation_energy_eV_at_250_C": {"r²SCAN+rVV10": 3.87, "rev-vdW-DF2": 3.34, "optB88-vdW": 3.24}, "log10_rate_constant_per_second": {"r²SCAN+rVV10": [-27.4, -18.5, -12.6], "rev-vdW-DF2": [-21.1, -13.5, -8.3], "optB88-vdW": [-19.9, -12.5, -7.5], "spread": [7.5, 6.0, 5.1]}}, "log10_share_of_sites_taken_if_it_did_not_react": {"r²SCAN+rVV10": [0.0, 0.0, 0.0], "rev-vdW-DF2": [0.0, 0.0, 0.0], "optB88-vdW": [0.0, 0.0, 0.0], "spread": [0.0, 0.0, 0.0]}}, "reactions": [{"equation": "SiH₃(NiPr₂) → SiH₂(NiPr₂)* + H*", "note": "By r²SCAN+rVV10 at 150 °C its H could return within a second, so its rate holds only if that H is carried off.", "vibrations": "from the clean face and estimated", "over_its_transition_state_from_the_bound_molecule": {"log10_prefactor_per_second_at_250_C": 13.1, "log10_rate_constant_per_second": {"r²SCAN+rVV10": [10.9, 11.3, 11.6], "rev-vdW-DF2": [11.1, 11.5, 11.7], "optB88-vdW": [11.1, 11.5, 11.7], "spread": [0.2, 0.2, 0.1]}}, "log10_rate_per_site_per_second_if_it_were_the_only_reaction": {"r²SCAN+rVV10": [4.3, 4.3, 4.3], "rev-vdW-DF2": [4.3, 4.3, 4.3], "optB88-vdW": [4.3, 4.3, 4.3], "spread": [0.0, 0.0, 0.0]}}, {"equation": "SiH₃(NiPr₂) → its products* (Si–H parted)", "note": "No barrier was found on the path to its product, so its rate is an upper limit.", "vibrations": "estimated", "log10_chance_that_a_colliding_molecule_reacts_before_it_leaves": {"r²SCAN+rVV10": [0.0, 0.0, 0.0], "rev-vdW-DF2": [0.0, 0.0, 0.0], "optB88-vdW": [0.0, 0.0, 0.0], "spread": [0.0, 0.0, 0.0]}, "log10_rate_per_site_per_second_if_it_were_the_only_reaction": {"r²SCAN+rVV10": [4.3, 4.3, 4.3], "rev-vdW-DF2": [4.3, 4.3, 4.3], "optB88-vdW": [4.3, 4.3, 4.3], "spread": [0.0, 0.0, 0.0]}}]}}, "run_times": ["annealing of the layer with the learned potential PET-MAD and D3(BJ), 2 runs (123 to 136 atoms): 211 to 296 s each on 16 vCPUs (AMD EPYC, Intel Xeon).", "search for the precursor's poses on the layer with the learned potential PET-MAD and D3(BJ), 2 runs (148 to 161 atoms): 811 to 986 s each on 16 vCPUs (AMD EPYC).", "search for the precursor's reaction in the layer with the learned potential PET-MAD and D3(BJ), 4 runs (148 to 161 atoms): 3,144 to 4,024 s each on 16 vCPUs (AMD EPYC).", "r²SCAN+rVV10 relaxation of a molecule in the DFT code, with the learned potential PET-MAD choosing the steps, 2 runs (22 to 25 atoms): 51 to 90 s each on 8 vCPUs (Intel Xeon).", "r²SCAN+rVV10 single point of a molecule in the DFT code, with a search for lower electronic states, 2 runs (22 to 25 atoms): 45 to 66 s each on 8 vCPUs (AMD EPYC, Intel Xeon).", "r²SCAN+rVV10 relaxation, with the learned potential PET-MAD choosing the steps, 14 runs (123 to 161 atoms): 40 to 1,163 s each on 16 vCPUs (AMD EPYC, Intel Xeon).", "anneals by molecular dynamics, and relaxations with a learned potential, and not DFT, 8 runs (148 to 161 atoms): 47 to 145 s each on one shared H100.", "r²SCAN+rVV10 single point, with a search for lower electronic states, 15 runs (123 to 161 atoms): 584 to 3,672 s each on 16 vCPUs (AMD EPYC, Intel Xeon).", "r²SCAN+rVV10 search for a saddle in the DFT code, with the learned potential PET-MAD choosing the steps, 4 runs (148 to 161 atoms): 444 to 2,671 s each on 16 vCPUs (Intel Xeon).", "r²SCAN+rVV10 held relaxation, with the learned potential PET-MAD choosing the steps (161 atoms): 407 s on 16 vCPUs (Intel Xeon).", "rev-vdW-DF2 single point, with a search for lower electronic states, 15 runs (123 to 161 atoms): 452 to 1,739 s each on 16 vCPUs (AMD EPYC, Intel Xeon).", "optB88-vdW single point, with a search for lower electronic states, 15 runs (123 to 161 atoms): 387 to 1,437 s each on 16 vCPUs (AMD EPYC, Intel Xeon).", "rev-vdW-DF2 single point of a molecule in the DFT code, with a search for lower electronic states, 2 runs (22 to 25 atoms): 58 to 94 s each on 8 vCPUs (Intel Xeon).", "optB88-vdW single point of a molecule in the DFT code, with a search for lower electronic states, 2 runs (22 to 25 atoms): 68 to 88 s each on 8 vCPUs (Intel Xeon)."]}